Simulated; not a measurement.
{"formula": "C16H18NO3P", "space_group": "P-1", "property": "Bader charges", "method": {"name": "r²SCAN+rVV10, with Bader's analysis of the density", "program": "our DFT code", "known_error": "In our tests on over 100 crystals, our DFT code's and VASP's mean charges of an element differed by 0.01 e in the median, and by about 0.3 e at most, in perchlorates, where our DFT code's match a calculation with all the electrons."}, "notes": ["Sites are numbered by element in the order of the structure's list, and are given only where an element's atoms differ by 0.05 e or more.", "A Bader charge is not an oxidation state: in a salt it's usually smaller, and in an alloy it also counts how the atoms share the space.", "Our own script averages the atoms' charges, and gives any maximum of the density on a bond between two like atoms of a non-metal or metalloid to those atoms.", "The remaining notes are on the crystal's structure and ground state.", "In a crystal of molecules, the gap in r²SCAN+rVV10 was typically 35 to 45% narrower than by G₀W₀ in our tests."], "structure": {"cell": {"a": 8.013, "b": 8.092, "c": 11.131, "alpha": 85.79, "beta": 88.2, "gamma": 77.58}, "sites": [["C", "2i", 0.0096, 0.2925, 0.4782], ["C", "2i", 0.0266, 0.5631, 0.8551], ["C", "2i", 0.0429, 0.0751, 0.3411], ["C", "2i", 0.1182, 0.1747, 0.4108], ["C", "2i", 0.1332, 0.9112, 0.6619], ["C", "2i", 0.1638, 0.4127, 0.1399], ["C", "2i", 0.167, 0.6863, 0.5262], ["C", "2i", 0.2056, 0.0313, 0.7315], ["C", "2i", 0.2377, 0.7876, 0.5963], ["C", "2i", 0.2444, 0.531, 0.1846], ["C", "2i", 0.2676, 0.272, 0.0909], ["C", "2i", 0.3081, 0.1531, 0.4126], ["C", "2i", 0.4212, 0.5136, 0.1858], ["C", "2i", 0.4442, 0.2521, 0.0872], ["C", "2i", 0.4801, 0.6285, 0.8653], ["C", "2i", 0.498, 0.3566, 0.763], ["H", "2i", 0.0651, 0.3691, 0.5349], ["H", "2i", 0.0724, 0.5762, 0.762], ["H", "2i", 0.0671, 0.6575, 0.906], ["H", "2i", 0.0898, 0.4374, 0.8922], ["H", "2i", 0.1407, 0.001, 0.9165], ["H", "2i", 0.2099, 0.1466, 0.6743], ["H", "2i", 0.2089, 0.1779, 0.0548], ["H", "2i", 0.2484, 0.5923, 0.4735], ["H", "2i", 0.3367, 0.9745, 0.7574], ["H", "2i", 0.3441, 0.2322, 0.4786], ["H", "2i", 0.3577, 0.189, 0.3241], ["H", "2i", 0.3703, 0.021, 0.4353], ["H", "2i", 0.3751, 0.7724, 0.6009], ["H", "2i", 0.3423, 0.6438, 0.8691], ["H", "2i", 0.363, 0.409, 0.7461], ["H", "2i", 0.4388, 0.687, 0.3208], ["H", "2i", 0.493, 0.7554, 0.1741], ["H", "2i", 0.4763, 0.8553, 0.9542], ["P", "2i", 0.1007, 0.8565, 0.1712], ["O", "2i", 0.1396, 0.6709, 0.2357], ["O", "2i", 0.155, 0.9566, 0.2771], ["O", "2i", 0.1956, 0.8712, 0.0569], ["N", "2i", 0.1053, 0.0793, 0.8407]], "relaxed_in": "r²SCAN+rVV10", "starting_structure": "a measured one from the Crystallography Open Database"}, "values": {"mean_charges_e": {"C": 0.06, "H": 0.07, "P": 3.8, "O": -1.45, "N": -1.64}, "charges_of_unlike_sites_e": {"C1": -0.04, "C2": -0.02, "C3": 0.43, "C4": 0.03, "C5": 0.0, "C6": 0.02, "C7": -0.03, "C8": 0.37, "C9": -0.03, "C10": 0.39, "C11": -0.04, "C12": -0.02, "C13": 0.02, "C14": -0.05, "C15": -0.03, "C16": -0.02, "H1": 0.05, "H2": 0.03, "H3": 0.02, "H4": 0.04, "H5": 0.51, "H6": 0.04, "H7": 0.06, "H8": 0.04, "H9": 0.06, "H10": 0.0, "H11": 0.06, "H12": 0.03, "H13": 0.05, "H14": 0.06, "H15": 0.02, "H16": 0.02, "H17": 0.05, "H18": 0.06, "O1": -1.41, "O2": -1.4, "O3": -1.53}, "mean_basin_volumes_Å3": {"C": 10.0, "H": 6.6, "P": 3.1, "O": 15.6, "N": 15.8}}, "ground_state": {"method": "r²SCAN+rVV10", "program": "our DFT code", "energy_above_hull_meV_per_atom": 158, "magnetic_order": "none"}, "notes_on_the_results": {"notes": ["The basins leave out 2% of the cell, where the density is under 0.001 electrons per bohr³."]}, "run_times": {"this_property": ["Our DFT code, r²SCAN+rVV10 single point with Bader charges (78 atoms, 60 k-points): 28 s on 16 vCPUs (AMD EPYC)."]}}